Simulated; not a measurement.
{"material": "Fm-3m Ca(111) on P6₃/mmc Ti₂AlN(0001)", "family": "joints between two conductors", "design": {"substrate": "Ti2AlN", "film": "Ca", "fit": 1}, "method": "One abrupt interface between two stoichiometric slabs in vacuum, at 0 K, with the film strained to the substrate. Each crystal was relaxed beforehand in r²SCAN+rVV10 in VASP. The learned potential PET-MAD ranked its faces and endings, and with D3 chose the arrangement, and but for a ferromagnet set the film's thinning and inner displacements and each slab's far face, which DFT holds as they are. r²SCAN+rVV10 in our DFT code (PAW, 480 eV, dipole correction) relaxed up to 6 Å on each side of the interface, and the same atoms of each slab alone, for up to three pairs of endings. The values are those of the pair with the highest work of separation less what its two cuts cost in the potential.", "check_against_measurements": {"summary": "The works were compared with published values for 30 pairs. The 6 pairs of solid elements, whose values rest on estimated surface energies, were 0.27 J/m² off (root mean square), but the 24 of a metal on a carbide, nitride or boride, mostly measured as liquid drops and then raised by 28% (the median by which the solid metals' calculated surface energies exceed their liquids' measured surface tensions), were 1.3 J/m² too high on average, and their differences hardly beat predicting none (1.15 against 1.26 J/m²). The work functions of 41 faces, nearly all of elements, were 0.31 eV off, and 0.11 eV too low on average. Works between other compounds, and the distance, are unchecked. About a fifth of the library was added after this comparison: most of its magnets, ordered alloys and semimetals, every crystal of over 24 atoms, and those with Pr, Nd or a noble gas.", "properties": {"work of separation": {"bar": "missed, with an error in a change of 1.18 J/m², against a bar of 0.45 and 1.44 for predicting no change", "least_change_taken_as_resolved": "1.45 J/m²"}, "contact potential": {"bar": "missed, with an error in a change of 0.41 eV, against a bar of 0.30 and 0.82 for predicting no change", "least_change_taken_as_resolved": "0.45 eV"}}}, "known_limit": "Where a line on other endings gives only their values, their warnings weren't printed. Such an ending may have a field, charge in its bands, next to no gap or rearranged atoms, as about half of those in a test of junctions did.", "warnings": ["Nothing tests whether the two crystals would react, or whether this interface could be grown. Other faces, endings or oxygen contents can give very different values."], "substrate": {"formula": "Ti2AlN", "space_group": "P6_3/mmc", "lattice_lengths_A": [2.975, 2.975, 13.605], "face": "(0001)", "cells_in_the_ending": 1, "outer_planes_before_relaxing": "Ti, N at 1.2 Å, Ti at 2.3 Å", "bare_work_function_eV": 4.87}, "film": {"formula": "Ca", "space_group": "Fm-3m", "lattice_lengths_A": [5.555, 5.555, 5.555], "face": "(111)", "cells_in_the_ending": 1, "outer_planes_before_relaxing": "Ca, Ca at 3.2 Å", "bare_work_function_eV": 3.12}, "fit": "4 cells of Ca(111) on 7 of Ti₂AlN(0001), with [01-1] along [5-4-10], in 53.7 Å² and 72 atoms; the film is strained by +0.2% and +0.2% in the plane and +0.0% along its normal", "values": {"work_of_separation_J_per_m2": 2.29, "shortest_distance_across_A": 3.01, "contact_potential_eV": -1.75}, "standard_errors": {}, "definitions": {"work_of_separation_J_per_m2": "The energy to part the interface into two relaxed slabs, with the film still strained.", "shortest_distance_across_A": "The shortest distance between an atom of the substrate and one of the film.", "contact_potential_eV": "The film's work function less the substrate's, on the bare faces that join."}, "search": ["the learned potential PET-MAD, with D3's dispersion, relaxed 32 placings of 2 pairs of endings, and has a work of separation of 2.54 J/m² for this one", "Ti₂AlN ends, before relaxing and in one cell of its face, in Ti, N at 1.2 Å, Ti at 2.3 Å"], "other_endings": ["in the same DFT with Ti₂AlN ending in Al, Ti at 2.2 Å, which ranks 0.61 J/m² behind: contact potential −0.92 eV and work of separation 1.71 J/m²"], "bonding": "shortest distance across 3.01 Å (Ca–Ti, the film's atom first); contacts within 1.17 times their covalent radii and 0.7 Å of both atoms' shortest: Ca–Ti 16.8 per nm² at 3.01–3.64 Å", "structure": {"cell_A": [[-1.488, 7.73, 0.0], [-5.95, -5.153, 0.0], [0.0, 0.0, 38.4]], "symbols": "Al Ti N Ti Al Ti N Ti Al Ti N Ti Al Ti N Ti Al Ti N Ti Al Ti N Ti Al Ti N Ti Al Ti N Ti Al Ti N Ti Al Ti N Ti Al Ti N Ti Al Ti N Ti Al Ti N Ti Al Ti N Ti Ca Ca Ca Ca Ca Ca Ca Ca Ca Ca Ca Ca Ca Ca Ca Ca", "substrate_atoms": 56, "positions_from_the_learned_potential_A": [[-4.46, -0.86, 7.27], [-2.98, -1.72, 9.5], [-4.46, -2.58, 10.67], [-4.46, -0.86, 11.83], [-2.98, -1.72, 14.04], [-4.46, -0.86, 16.26], [-4.47, -2.58, 17.41], [-2.96, -1.75, 18.55], [-5.95, 1.71, 7.27], [-4.46, 0.86, 9.5], [-5.95, 0.0, 10.67], [-5.95, 1.72, 11.83], [-4.46, 0.86, 14.04], [-5.94, 1.72, 16.26], [-5.94, -0.0, 17.4], [-4.48, 0.86, 18.6], [-2.97, 1.71, 7.27], [-1.49, 0.86, 9.5], [-2.98, 0.0, 10.67], [-2.98, 1.72, 11.83], [-1.49, 0.86, 14.04], [-2.98, 1.71, 16.27], [-2.99, -0.0, 17.41], [-1.51, 0.84, 18.57], [-4.46, 4.29, 7.27], [-2.98, 3.43, 9.5], [-4.46, 2.58, 10.67], [-4.46, 4.29, 11.83], [-2.98, 3.44, 14.04], [-4.47, 4.28, 16.26], [-4.46, 2.57, 17.42], [-2.95, 3.43, 18.57], [-5.95, -3.44, 7.27], [-5.95, 3.43, 9.5], [-0.0, 0.0, 10.67], [-5.95, -3.44, 11.83], [-5.95, 3.44, 14.04], [-5.95, -3.44, 16.26], [-5.95, -5.14, 17.39], [-5.96, 3.43, 18.59], [-1.49, 4.29, 7.27], [-5.95, -1.72, 9.5], [-1.49, 2.58, 10.67], [-1.49, 4.29, 11.83], [-5.95, -1.72, 14.04], [-1.48, 4.28, 16.25], [-1.48, 2.57, 17.41], [-5.95, -1.71, 18.59], [-1.49, -0.86, 7.27], [-1.49, 6.01, 9.5], [-2.98, 5.15, 10.67], [-1.49, -0.86, 11.83], [-1.49, 6.01, 14.04], [-1.5, -0.86, 16.24], [-2.98, 5.14, 17.38], [-1.49, 6.03, 18.48], [-1.3, 5.64, 31.13], [-2.78, 1.34, 27.99], [-5.02, 0.92, 24.79], [-3.54, -0.77, 21.48], [-3.53, -0.8, 31.13], [-6.5, 2.63, 27.99], [-1.29, -0.36, 24.78], [-1.3, 5.62, 21.48], [-0.56, 1.78, 31.13], [-3.53, 5.21, 27.99], [-4.26, -2.94, 24.79], [-4.27, 3.04, 21.48], [-4.28, 3.06, 31.13], [-5.76, -1.23, 27.99], [-2.03, 3.5, 24.78], [-0.5, 1.78, 21.47]], "relaxed_positions_A": [[-4.46, -0.86, 7.27], [-2.98, -1.72, 9.5], [-4.46, -2.58, 10.67], [-4.46, -0.86, 11.83], [-2.98, -1.72, 14.04], [-4.47, -0.86, 16.29], [-4.47, -2.58, 17.45], [-2.97, -1.74, 18.57], [-5.95, 1.71, 7.27], [-4.46, 0.86, 9.5], [-5.95, 0.0, 10.67], [-5.95, 1.72, 11.83], [-4.46, 0.86, 14.04], [-5.95, 1.72, 16.28], [-5.94, 0.0, 17.45], [-4.46, 0.86, 18.6], [-2.97, 1.71, 7.27], [-1.49, 0.86, 9.5], [-2.98, 0.0, 10.67], [-2.98, 1.72, 11.83], [-1.49, 0.86, 14.04], [-2.98, 1.72, 16.29], [-2.98, -0.0, 17.44], [-1.5, 0.85, 18.58], [-4.46, 4.29, 7.27], [-2.98, 3.43, 9.5], [-4.46, 2.58, 10.67], [-4.46, 4.29, 11.83], [-2.98, 3.44, 14.04], [-4.46, 4.29, 16.28], [-4.46, 2.58, 17.44], [-2.96, 3.43, 18.58], [-5.95, -3.44, 7.27], [-5.95, 3.43, 9.5], [-0.0, 0.0, 10.67], [-5.95, -3.44, 11.83], [-5.95, 3.44, 14.04], [-5.95, -3.43, 16.28], [-5.95, -5.14, 17.44], [-5.96, 3.44, 18.6], [-1.49, 4.29, 7.27], [-5.95, -1.72, 9.5], [-1.49, 2.58, 10.67], [-1.49, 4.29, 11.83], [-5.95, -1.72, 14.04], [-1.48, 4.29, 16.28], [-1.48, 2.58, 17.45], [-5.94, -1.71, 18.61], [-1.49, -0.86, 7.27], [-1.49, 6.01, 9.5], [-2.98, 5.15, 10.67], [-1.49, -0.86, 11.83], [-1.49, 6.01, 14.04], [-1.49, -0.86, 16.27], [-2.97, 5.15, 17.43], [-1.49, 6.02, 18.53], [-1.3, 5.64, 31.14], [-2.78, 1.34, 28.0], [-5.01, 0.92, 24.77], [-3.51, -0.78, 21.49], [-3.53, -0.81, 31.14], [-6.5, 2.63, 28.0], [-1.29, -0.37, 24.78], [-1.3, 5.62, 21.51], [-0.56, 1.77, 31.14], [-3.53, 5.2, 28.0], [-4.26, -2.95, 24.76], [-4.27, 3.06, 21.48], [-4.28, 3.06, 31.14], [-5.76, -1.24, 28.0], [-2.04, 3.49, 24.77], [-0.54, 1.77, 21.48]], "largest_force_eV_per_A": 0.009}, "run_times": ["structure search with the learned potential PET-MAD and D3 (72 atoms): 58 s on 16 vCPUs (Intel Xeon).", "r²SCAN+rVV10 relaxation of a slab in our DFT code, 4 runs (56 to 72 atoms): 63 to 222 s each on 16 vCPUs (AMD EPYC, Intel Xeon).", "r²SCAN+rVV10 single point of a slab in our DFT code, 4 runs (56 to 72 atoms): 18 to 236 s each on 16 vCPUs (AMD EPYC).", "r²SCAN+rVV10 relaxation of a slab in our DFT code (16 atoms): 36 s on 16 vCPUs (AMD EPYC).", "r²SCAN+rVV10 single point of a slab in our DFT code (16 atoms): 120 s on 16 vCPUs (Intel Xeon)."]}